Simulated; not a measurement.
{"formula": "TlPd3O4", "space_group": "Fm-3m", "property": "Seebeck coefficient against doping and temperature", "of": {"carriers": "holes"}, "method": {"name": "Boltzmann equation at a constant relaxation time, on r²SCAN's bands with spin–orbit coupling", "program": "The DFT code and BoltzTraP2 26.3.1", "known_error": "In our only tests with gaps over 1 eV in r²SCAN, on three oxides and TiCoSb, whose gaps reach 2.2 eV, it fell short of all 14 measured coefficients, typically by a third."}, "notes": ["Each mass is that of one parabolic band with as many holes and the same conductivity or Seebeck coefficient. Those are of the holes alone, and count the undoped crystal's own among them.", "While one sign of carrier conducts, the coefficient depends on how the relaxation time changes with energy, and not on its length. The second set of values has scattering in proportion to the density of states, which in doped crystals missed measurements by more, nearly always falling short, and sometimes had the wrong sign.", "The highest power factor is sought among the dopings of 10¹⁷ to 10²¹ per cm³ that give the coefficient the carriers' own sign, and leave the Fermi level within 0.5 eV of the gap.", "Doping only moves the Fermi level in the static crystal's bands, which is crude at 10²¹ per cm³. Phonon drag and polarons are left out, and whether the crystal can be so doped or so heated isn't calculated.", "The remaining notes are on the crystal's structure and ground state.", "In our tests on compounds of Rh, Ir, Pd, Pt or Au with oxygen or a halogen, the gap in r²SCAN was typically 30 to 50% narrower than HSE06's, which may itself be too wide.", "With spin–orbit coupling a gap in r²SCAN is usually too narrow, so it needn't be nearer the real one than the gap without."], "caution": "Some of these results are doubtful; see the notes after them.", "values": {"net_doping_per_cm3": [1e+18, 1e+19, 1e+20, 1e+21], "seebeck_coefficient_microvolt_per_K": {"300 K": [609, 411, 221, 77], "600 K": [704, 506, 310, 130], "900 K": [644, 559, 363, 172]}, "seebeck_coefficient_with_scattering_by_density_of_states_microvolt_per_K": {"300 K": [549, 352, 165, 31], "600 K": [642, 444, 249, 72], "900 K": [477, 500, 306, 116]}, "conductivity_over_relaxation_time_1e18_per_ohm_m_s": {"300 K": [0.018, 0.18, 1.7, 13], "600 K": [0.013, 0.13, 1.2, 9.9], "900 K": [0.0095, 0.084, 0.82, 6.9]}, "undoped_seebeck_coefficient_microvolt_per_K": {"600 K": null, "900 K": -55}, "undoped_seebeck_coefficient_with_scattering_by_density_of_states_microvolt_per_K": {"600 K": -588, "900 K": -329}, "undoped_conductivity_over_relaxation_time_1e18_per_ohm_m_s": {"600 K": 4.9e-05, "900 K": 0.0045}, "undoped_carriers_of_each_sign_per_cm3": {"600 K": 2000000000000000.0, "900 K": 2.6e+17}, "fermi_level_below_the_valence_band_top_eV": {"300 K": [-0.12, -0.06, 0.01, 0.12], "600 K": [-0.3, -0.18, -0.06, 0.09], "900 K": [-0.52, -0.35, -0.17, 0.03]}, "conductivity_mass_in_electron_masses": {"300 K": [1.6, 1.6, 1.7, 2.2], "600 K": [2.2, 2.2, 2.3, 2.8], "900 K": [3.4, 3.4, 3.4, 4.1]}, "seebeck_mass_in_electron_masses": {"300 K": [2.4, 2.4, 2.5, 2.7], "600 K": [2.5, 2.5, 2.6, 2.5], "900 K": [2.6, 2.6, 2.6, 2.5]}, "highest_power_factor_over_relaxation_time_1e10_W_per_m_K2_s": {"300 K": 9.5, "600 K": 18, "900 K": 21}, "doping_at_that_power_factor_per_cm3": {"300 K": 3e+20, "600 K": 5e+20, "900 K": 8e+20}, "seebeck_coefficient_at_that_power_factor_microvolt_per_K": {"300 K": 146, "600 K": 175, "900 K": 188}, "gap_of_these_bands_eV": 1.2}, "structure": {"cell": {"a": 9.621}, "sites": [["Tl", "4a", 0, 0, 0], ["Tl", "4b", 0.5, 0.5, 0.5], ["Pd", "24d", 0, 0.25, 0.25], ["O", "32f", 0.1418, 0.1418, 0.1418]], "relaxed_in": "r²SCAN", "starting_structure": "a calculated one from the Materials Project"}, "ground_state": {"method": "r²SCAN", "program": "dft", "energy_above_hull_meV_per_atom": 0, "magnetic_order": "none"}, "notes_on_the_results": {"notes": ["The undoped crystal's own electrons and holes change the coefficient by 10 μV/K or more up to 10¹⁸ per cm³ at 900 K, and the second set's often at heavier doping and lower temperature too. Those values hang on the gap, and on giving electrons and holes the same relaxation time. r²SCAN usually makes a gap too narrow. HSE06 gives these bands a gap of 1.96 eV.", "The bands have a gap of 1.20 eV, against a gap of 1.41 eV without spin–orbit coupling.", "Within 0.3 eV of their top, the valence bands have maxima at Γ (one valley, shared by 2 bands), at W (6 valleys, 0.27 eV lower) and at Γ (one valley, 0.29 eV lower). Valleys with a barrier of under 15 meV between them count as one. Where two bands cross, the interpolation can make the crossing look like a valley.", "The sums count the calculated bands' states within 1.2 eV of the band edges, with BoltzTraP2's limit on the Fermi function's argument (fd._FD_XMAX) set to 60. For the second set, our script finds the mean squared velocity at each energy in bins of 0.005 meV, on up to eight randomly shifted k-meshes.", "BoltzTraP2 interpolated the bands from 30 k-points that symmetry leaves distinct, and misses further points near the edges by about 2 meV. As a check, the sums were repeated with those further points in the interpolation, with other random shifts. That changes the given tables of Seebeck coefficients and conductivities by 4% or less, with a coefficient's size taken as at least 86 μV/K and at most 500. Any that it changes by over 10%, or doesn't give, is null, as is an axis's coefficient wherever its conductivity is. So is any mass or power factor that rests on one, or itself changes by over 10%, or whose best doping isn't settled.", "The undoped values hang on the gap, and the coefficient above all on the assumption that electrons and holes have the same relaxation time. At 600 K they hold only for a perfect crystal, since a real one's defects can outnumber so few carriers. At 300 K so few carriers cross the gap that they aren't given."]}, "run_times": {"this_property": ["r²SCAN+SOC single point with band energies, 2 runs (16 atoms, 4×4×4 k-mesh): 11 s (bands at 16 k-points) and 17 s (bands at 38 k-points) on 16 vCPUs (AMD EPYC).", "BoltzTraP2, band interpolation and Boltzmann transport, 2 runs (16 atoms, 19 bands): 38 s (54 irreducible k-points) and 40 s (30 irreducible k-points) on 4 vCPUs (AMD EPYC).", "BoltzTraP2, band interpolation and search for valleys (16 atoms, 19 bands, 30 irreducible k-points): 2 s on 4 vCPUs (AMD EPYC).", "Together these used 13 vCPU-minutes."]}}